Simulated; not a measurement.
{"formula": "AgCl", "space_group": "Fm-3m", "property": "the electronic permittivity and Born charges in a chosen functional, on the same structure", "method": {"name": "the electrons' response, starting from the crystal as relaxed in r²SCAN", "program": "our DFT code", "settings": {"functional": "hse06"}, "run_in": "HSE06", "as_run": ["Our DFT code calculated the response to a field by perturbation theory in HSE06, on the structure from r²SCAN."], "by_quantity": ["birefringence: HSE06, on the structure from r²SCAN, of the electrons alone, at long wavelengths; in size", "electronic permittivity: HSE06, on the structure from r²SCAN", "refractive index: HSE06, on the structure from r²SCAN, of the electrons alone, at long wavelengths"], "in_general": "Perturbation theory in the chosen functional, with no U, gives the electrons' response to a uniform field, with local fields and exchange and correlation. The structure and magnetic order stay the ground state's, so a difference between functionals is the electrons' alone. Against about 20 crystals' measurements, the mean permittivity in PBEsol was typically 10% high, in r²SCAN 4% high and in HSE06 2% off, more at narrow gaps. Our DFT code, or in a repeat VASP, gives the permittivity and the Born charges, and our own scripts impose the crystal's symmetry and the charges' sum rule, and take square roots for the indices."}, "notes": ["Our DFT code calculated the response to a field by perturbation theory in HSE06, on the structure from r²SCAN."], "structure": {"cell": {"a": 5.545}, "sites": [["Ag", "4a", 0, 0, 0], ["Cl", "4b", 0.5, 0.5, 0.5]], "relaxed_in": "r²SCAN", "starting_structure": "a measured one from the Crystallography Open Database"}, "values": {"electronic_permittivity_in_HSE06": 4.18, "refractive_index_in_HSE06": 2.045, "birefringence_in_HSE06": 0}, "notes_on_the_results": {"notes": ["Electronic permittivity ε∞, with the ions held: 4.18. Well below the gap and above the vibrations, the mean gives a refractive index of 2.045.", "Born charges in e, as means over directions: Ag +1.44, Cl −1.44."]}, "run_times": {"this_calculation": ["Our DFT code, HSE06 single point (2 atoms, 4×4×4 k-mesh): 17 s on 16 vCPUs (Intel Xeon).", "Our DFT code, HSE06 DFPT permittivity and Born charges with their ground state (2 atoms, 4×4×4 k-mesh, 4×4×4 k-mesh for the field's response in a reduced basis, 3×3×3 k-mesh for the exact exchange in that response): 17 s on 16 vCPUs (Intel Xeon).", "Together these used 9.1 vCPU-minutes."]}}